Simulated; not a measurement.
{"material": "amorphous Al₇₄Hf₂₆ oxide", "family": "amorphous high-κ oxides", "design": {"base": "Al", "second": "Hf", "second_percent": 26, "third": null, "third_percent": 0, "fourth": null, "fourth_percent": 0, "nitrogen": 0}, "nominal_atomic_percent": {"Al": 28.14, "Hf": 9.89, "O": 61.98}, "method": "One cell of this glass, which learned potentials quenched from the melt and DFT then relaxed. One cell's values scatter about the glass's. Springs kept the hot anions from pairing. So fast a quench leaves more disorder than a real glass has, and the composition may really crystallise or unmix. VASP then calculated the cells in r²SCAN+rVV10 at one k-point, without spin. A cell counts as relaxed if no force is over 0.15 eV/Å. A learned potential proposes how the ions follow a strain or a field, and directions in which it slides are pinned. That can leave one cell's modulus a fifth too high. The moduli are Voigt's averages, an upper bound. Neighbours are counted within 1.32 times the cation's usual distance to its three nearest anions, and their means are over the cations. The mean bond length averages each kind of bond's median. The formation energy is from the elements' crystals and molecules, whose runs had their own cutoff and k-meshes, with no correction. The electrons' responses are plain r²SCAN's. The spectrum is of independent electrons on a finer mesh, with the empty bands raised by HSE06's shift. Tauc's line is fitted where α is 30,000 to 200,000 per cm, and no gap is given where it ends well below the cells' lowest transitions. The index is at 633 nm, from ε∞ in a finite field, with that spectrum's dispersion.", "check_against_measurements": {"summary": "Against measurements on dense films and bulk glasses of oxides and oxynitrides, this method's mean error, and its root-mean-square error in a change, were: density 1% low and 5% (45 cases); Young's modulus 18% low and 21% (29 cases); index 1% high and 3% (34 cases); dielectric constant κ 3% low and 37% (76 cases); Tauc gap 13% low and 23% (31 cases, and 1 with no value). Over amorphous materials of all sorts, they were 1% high and 2% for 50 bond lengths, and 1% high and 13% for 53 coordination numbers. No formation energy or thermal conductivity was compared.", "properties": {"density": {"bar": "met", "least_change_taken_as_resolved": "12%"}, "Young's modulus": {"bar": "missed, with an error in a change of 21% (23% among films), against a bar of 11% and 64% for predicting no change", "least_change_taken_as_resolved": "26%"}, "refractive index": {"bar": "missed, with an error in a change of 4.1% among films, against a bar of 3.5% and 19% for predicting no change", "least_change_taken_as_resolved": "7%"}, "dielectric constant κ": {"bar": "missed, with an error in a change of 37% (45% among films), against a bar of 15% and 90% for predicting no change", "least_change_taken_as_resolved": "57%"}, "Tauc gap": {"bar": "missed, with an error in a change of 23%, against a bar of 9% and 39% for predicting no change", "least_change_taken_as_resolved": "26%"}, "mean bond length": {"bar": "missed, with an error in a change of 2.7% among films, against a bar of 2% and 22% for predicting no change", "least_change_taken_as_resolved": "4%"}, "mean coordination number": {"bar": "missed, with an error in a change of 13% (15% among films), against a bar of 10% and 69% for predicting no change", "least_change_taken_as_resolved": "17%"}}}, "atoms_in_the_cell": {"Al": 28, "Hf": 10, "O": 62}, "density_g_per_cm3": 5.302, "youngs_modulus_gpa": 146.96, "mean_coordination": 5.158, "mean_bond_length_angstrom": 1.908, "formation_energy_ev_per_atom": -3.364, "static_dielectric_constant": 11.065, "refractive_index": 1.816, "tauc_gap_ev": 5.924, "bulk_modulus_gpa": 125.794, "shear_modulus_gpa": 56.294, "electronic_dielectric_constant": 3.232, "hse06_gap_between_levels_at_gamma_ev": 5.339, "failures": [], "structure_from_the_learned_potential": {"cubic_cell_side_angstrom": 10.356, "positions_angstrom": {"Al": [[0.177, 0.935, 10.152], [5.033, 1.673, 5.008], [7.772, 0.245, 0.373], [2.659, 9.902, 0.248], [4.389, 4.727, 2.092], [1.38, 0.527, 7.248], [6.526, 1.271, 7.816], [4.728, 3.627, 9.254], [4.584, 4.836, 5.493], [6.006, 9.486, 6.09], [2.559, 6.705, 4.09], [2.558, 3.132, 6.358], [7.523, 3.546, 4.399], [3.483, 8.359, 6.697], [3.385, 1.403, 8.828], [0.715, 8.101, 6.107], [4.094, 9.294, 3.583], [8.537, 9.469, 8.132], [9.488, 2.977, 7.047], [2.212, 6.083, 7.45], [5.338, 9.272, 9.181], [6.823, 4.783, 0.87], [7.536, 4.029, 8.702], [9.894, 6.779, 3.48], [9.4, 6.199, 7.909], [1.332, 3.676, 9.03], [7.658, 1.414, 2.847], [8.657, 9.403, 5.375]], "Hf": [[6.17, 6.667, 7.978], [10.093, 9.637, 2.436], [6.475, 6.733, 4.209], [1.779, 4.053, 3.027], [4.297, 7.588, 1.408], [8.355, 7.271, 0.347], [1.311, 6.515, 0.387], [0.103, 1.75, 4.497], [4.503, 1.435, 1.781], [9.403, 3.573, 1.226]], "O": [[1.886, 9.306, 6.751], [9.947, 6.877, 9.578], [7.097, 5.818, 9.746], [5.189, 3.884, 0.627], [4.24, 3.096, 5.504], [1.025, 5.843, 3.776], [2.523, 8.086, 0.304], [0.98, 0.224, 3.672], [3.172, 1.347, 0.379], [9.132, 0.179, 9.405], [0.957, 10.154, 0.948], [6.492, 0.965, 1.564], [6.591, 1.974, 4.226], [2.859, 8.076, 3.105], [5.454, 7.848, 10.184], [10.283, 1.224, 6.473], [4.263, 0.741, 3.696], [3.067, 4.826, 6.589], [5.827, 5.808, 2.085], [10.229, 7.54, 1.863], [8.009, 3.202, 2.719], [4.393, 9.067, 5.332], [5.489, 8.624, 7.542], [8.212, 9.078, 1.278], [5.476, 0.797, 6.428], [3.691, 5.348, 3.88], [7.626, 10.252, 6.821], [8.486, 5.439, 1.362], [0.49, 6.552, 6.996], [10.064, 8.314, 4.458], [0.758, 4.781, 1.327], [0.221, 2.721, 10.074], [6.226, 4.661, 4.606], [9.046, 1.13, 1.434], [3.766, 9.979, 9.109], [5.331, 6.44, 5.978], [8.745, 0.319, 3.942], [7.772, 8.104, 8.92], [2.826, 1.502, 7.044], [7.848, 6.351, 7.075], [1.47, 0.646, 8.986], [2.357, 7.266, 5.686], [0.254, 2.816, 2.744], [5.793, 4.555, 8.191], [8.333, 6.226, 3.904], [7.704, 3.39, 0.011], [3.029, 3.244, 9.064], [5.143, 2.016, 8.734], [1.663, 5.419, 9.097], [3.473, 7.167, 7.993], [9.629, 8.895, 6.842], [9.004, 3.214, 5.315], [7.135, 8.551, 5.046], [5.421, 8.119, 3.051], [3.163, 5.822, 1.374], [7.785, 2.517, 7.718], [6.649, 0.101, 9.297], [9.194, 4.458, 8.185], [4.005, 9.733, 1.601], [0.925, 3.347, 7.352], [3.553, 3.192, 2.478], [1.661, 3.017, 4.792]]}}, "structure_relaxed_by_dft": {"cubic_cell_side_angstrom": 10.342, "positions_angstrom": {"Al": [[0.166, 0.937, 10.161], [5.027, 1.671, 4.996], [7.761, 0.249, 0.368], [2.634, 9.9, 0.229], [4.387, 4.722, 2.092], [1.373, 0.509, 7.26], [6.52, 1.273, 7.801], [4.715, 3.621, 9.244], [4.575, 4.829, 5.49], [5.998, 9.476, 6.072], [2.56, 6.69, 4.09], [2.558, 3.122, 6.353], [7.515, 3.547, 4.392], [3.504, 8.339, 6.698], [3.383, 1.405, 8.817], [0.721, 8.089, 6.097], [4.076, 9.287, 3.575], [8.528, 9.453, 8.122], [9.476, 2.978, 7.04], [2.215, 6.076, 7.436], [5.335, 9.265, 9.169], [6.83, 4.763, 0.885], [7.524, 4.039, 8.689], [9.883, 6.76, 3.468], [9.379, 6.2, 7.892], [1.32, 3.686, 9.011], [7.651, 1.419, 2.837], [8.647, 9.404, 5.371]], "Hf": [[6.125, 6.664, 7.986], [10.083, 9.613, 2.449], [6.459, 6.73, 4.206], [1.782, 4.042, 3.026], [4.283, 7.587, 1.397], [8.331, 7.26, 0.345], [1.3, 6.507, 0.39], [0.113, 1.748, 4.504], [4.5, 1.432, 1.771], [9.399, 3.563, 1.223]], "O": [[1.894, 9.278, 6.766], [9.923, 6.872, 9.56], [7.084, 5.803, 9.739], [5.187, 3.878, 0.628], [4.241, 3.089, 5.505], [1.028, 5.832, 3.766], [2.511, 8.083, 0.292], [0.986, 0.215, 3.684], [3.165, 1.357, 0.374], [9.124, 0.168, 9.396], [0.954, 10.149, 0.967], [6.485, 0.957, 1.558], [6.588, 1.969, 4.221], [2.849, 8.06, 3.099], [5.452, 7.829, 10.154], [10.266, 1.209, 6.48], [4.256, 0.741, 3.687], [3.058, 4.817, 6.573], [5.836, 5.789, 2.098], [10.224, 7.524, 1.853], [7.972, 3.212, 2.7], [4.387, 9.052, 5.318], [5.473, 8.624, 7.527], [8.207, 9.072, 1.278], [5.469, 0.799, 6.416], [3.683, 5.329, 3.868], [7.617, 10.238, 6.812], [8.498, 5.43, 1.354], [0.49, 6.545, 6.989], [10.056, 8.301, 4.445], [0.779, 4.759, 1.313], [0.226, 2.719, 10.054], [6.215, 4.654, 4.613], [9.041, 1.14, 1.424], [3.765, 9.968, 9.094], [5.304, 6.446, 5.961], [8.735, 0.323, 3.928], [7.75, 8.097, 8.911], [2.813, 1.495, 7.046], [7.813, 6.338, 7.073], [1.468, 0.616, 9.0], [2.363, 7.247, 5.689], [0.23, 2.824, 2.763], [5.772, 4.551, 8.176], [8.315, 6.227, 3.886], [7.698, 3.379, 0.004], [3.016, 3.243, 9.052], [5.134, 2.015, 8.716], [1.653, 5.425, 9.076], [3.518, 7.121, 7.98], [9.62, 8.878, 6.832], [8.997, 3.206, 5.302], [7.129, 8.55, 5.029], [5.405, 8.115, 3.042], [3.169, 5.818, 1.365], [7.773, 2.522, 7.702], [6.641, 0.109, 9.283], [9.187, 4.46, 8.178], [3.995, 9.724, 1.591], [0.922, 3.346, 7.333], [3.555, 3.181, 2.474], [1.675, 3.0, 4.784]]}}, "run_times": ["melt and quench on the learned potential PET-MAD-S 1.6 (with VASP's single points, to correct its pressure), 6 runs (97 to 100 atoms): 5,153 to 7,030 s each on 4 vCPUs (AMD EPYC).", "r²SCAN+rVV10 relaxation in VASP, 6 runs (97 to 100 atoms): 212 to 394 s each on 16 vCPUs (AMD EPYC, Intel Xeon).", "r²SCAN response to a field in VASP, 4 runs (100 atoms): 633 to 952 s each on 16 vCPUs (AMD EPYC, Intel Xeon).", "r²SCAN+rVV10 force constants in VASP, 4 runs (100 atoms): 414 to 661 s each on 16 vCPUs (AMD EPYC, Intel Xeon).", "r²SCAN+rVV10 elastic constants in VASP, 6 runs (97 to 100 atoms): 595 to 1,311 s each on 16 vCPUs (AMD EPYC).", "HSE06 levels in VASP, 4 runs (100 atoms): 147 to 267 s each on 16 vCPUs (AMD EPYC, Intel Xeon).", "r²SCAN optical spectrum in VASP, 4 runs (100 atoms): 359 to 614 s each on 16 vCPUs (AMD EPYC, Intel Xeon)."]}